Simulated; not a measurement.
{"formula": "Bi4MnS7", "space_group": "C2/m", "property": "magnetocrystalline anisotropy and orbital moments", "method": {"name": "r²SCAN with spin–orbit coupling, in the projected form, by second variation", "program": "dft", "known_error": "On insulators with first-row d³ or high-spin d⁵ ions in our tests, it missed the measured anisotropy by up to 0.35 meV per magnetic atom. On eight of those in the DFT code, second variation missed by up to 0.13 meV, which was half of that crystal's measured value, and gave the wrong sign for one with a tiny anisotropy. r²SCAN has no unique form for spins that can tilt. On 60 random magnets with small cells, in the DFT code but with older PAW data and coarser k-meshes, the spin–orbit part in its multicollinear form, which we trust less, differed from the projected form's by a median of 21%, and had the other sign for 6. In the projected form, second variation came within 10% of self-consistent runs for 56 of the 58 of those that had both."}, "notes": ["These values belong to the calculated collinear order, which may well not be the real one, and another order would have others.", "With so heavy an element, second variation can be a third off a self-consistent result.", "None of the insulators with first-row d³ or high-spin d⁵ ions that we set against measurement had a measured anisotropy over 0.3 meV per magnetic atom. Where the calculated one was larger, PBE and r²SCAN have differed by as much as a factor of two or three.", "The anisotropy is for 0 K, and includes the dipolar energy. We haven't tested the orbital moments against measurements.", "The remaining notes are on the crystal's structure and ground state.", "A non-collinear magnetic order, of which none was calculated, may be lower.", "The ground state's two gaps alone don't show whether spin–orbit coupling has inverted the bands.", "Without spin–orbit coupling, the gap in r²SCAN of a compound of Pb, Bi or Po can be far wider than the real one, as it is in PbTe and Bi₂Te₃.", "With spin–orbit coupling a gap in r²SCAN is usually too narrow, unless the bands are inverted, so it needn't be nearer the real one than the gap without.", "r²SCAN can choose the wrong magnetic order, or give one to a crystal that really has none."], "structure": {"cell": {"a": 12.922, "b": 3.978, "c": 11.991, "beta": 104.76}, "sites": [["Bi", "4i", 0.1204, 0, 0.4257], ["Bi", "4i", 0.3198, 0, 0.1595], ["Mn", "2a", 0, 0, 0], ["S", "2d", 0, 0.5, 0.5], ["S", "4i", 0.0317, 0, 0.8051], ["S", "4i", 0.2566, 0, 0.6403], ["S", "4i", 0.3516, 0, 0.9524]], "relaxed_in": "r²SCAN", "starting_structure": "a measured one from the Crystallography Open Database"}, "values": {"anisotropy_constant_MJ_per_m3": 0.33, "anisotropy_energy_meV_per_magnetic_atom": 0.61, "easy_axis": "[0.24 −0.77 1]", "hard_axis": "[−0.17 1 0.09]", "direction_is_clear_of_the_known_error": true, "orbital_moments_μB": {"spins along [0.24 −0.77 1]": {"Mn": 0.005}, "spins along [0.54 1 0.09]": {"Mn": 0.008}}}, "ground_state": {"method": "r²SCAN", "program": "dft", "energy_above_hull_meV_per_atom": 7, "magnetic_order": "antiferromagnetic"}, "notes_on_the_results": {"notes": ["In the calculated order, spins are opposed in all of the Mn–Mn pairs at 3.98 Å. The real crystal's pattern can be another.", "Spin–orbit coupling is added to the collinear state by second variation. In r²SCAN the spin moments within atomic spheres are Mn ±4.31 μB. Without spin–orbit coupling, and on a rough k-mesh, the gap is about 1.3 eV.", "The easiest direction is [0.24 −0.77 1]. Spins along [0.54 1 0.09] cost 0.61 meV per magnetic atom more, and along [−0.17 1 0.09], the hardest, 0.80. The barrier between the first two is K = 0.329 MJ/m³, to within about 0.006 from the k-points and their smearing. The order has less symmetry than the crystal, and this is for the domain whose spins are reversed by the shortest step along [110] and kept by that along [1 −1 0].", "In meV per magnetic atom, the energy along [0.54 1 0.09] less that along [0.24 −0.77 1] is made of +0.60 from spin–orbit coupling in second variation and +0.01 from the dipolar fields between the atoms (without a sample's shape). Half the change in each element's spin–orbit energy is Bi +0.40, Mn +0.24, S +0.00. That splits what two elements cause together equally between them, and would add up to the first part if second order were exact.", "Orbital moments are means over a site's atoms, projected on orthogonalised (Löwdin) atomic orbitals, in second variation, and positive where parallel to the atom's spin.", "The dipolar part is summed over the spin density of the run without spin–orbit coupling. It leaves out each atom's field on itself, taking an atom to be all the points that lie nearest to it.", "In its projected form, r²SCAN sees the spin density only along the direction that is being tested, so a tilt of the spins away from that direction has no exchange field.", "The finest k-mesh has 144 points, with a smearing of 0.05 eV. The directions are compared by their free energies at that smearing. The PAW data and the cutoff, of 528 eV, are the defaults of the DFT code."]}, "run_times": {"this_property": ["r²SCAN single point (24 atoms, 18 k-points, spin-polarised): 11 s on 8 vCPUs (Intel Xeon).", "NumPy and SciPy, dipolar sum over the spin density: 11 s on 8 vCPUs (Intel Xeon).", "r²SCAN single point with force-theorem magnetic anisotropy, continued from the converged state, 2 runs (24 atoms, 18 k-points, spin-polarised): 48 s and 2.8 min (144-point k-mesh for the non-self-consistent bands) on 8 vCPUs (Intel Xeon).", "Together these used 32 vCPU-minutes."]}}